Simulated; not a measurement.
{"formula": "Sc5MgAl3", "space_group": "P6_3/mcm", "property": "plasma frequency and Fermi velocity", "method": {"name": "r²SCAN", "program": "The DFT code and BoltzTraP2 26.3.1", "known_error": "In our tests on 28 metals, its plasma frequencies missed the measured ones by 13% in the median and were mostly too high, most of all in the magnets Fe and FeSn, at 1.7 and 2.6 times the measured."}, "notes": ["BoltzTraP2 interpolated the bands from 832 irreducible k-points. The sums over the Fermi surface are at 300 K, without spin–orbit coupling. The plasma frequency is Drude's, unscreened. All electrons are taken to have one mean free path λ, which isn't calculated. Correlations that make electrons heavier are left out.", "These are the figures of the magnetic order that is given, and can change much with that order."], "caution": "The crystal's structure or ground state is in some doubt; see the notes after the results.", "structure": {"cell": {"a": 8.474, "c": 6.066}, "sites": [["Sc", "4d", "1/3", "2/3", 0], ["Sc", "6g", 0.3166, 0, 0.25], ["Mg", "2b", 0, 0, 0], ["Al", "6g", 0.6508, 0, 0.25]], "relaxed_in": "r²SCAN", "starting_structure": "a calculated one from the Alexandria database"}, "values": {"plasma_frequency_eV": 2.22, "rms_fermi_velocity_1e5_m_per_s": 2.33, "resistivity_times_mean_free_path_1e-16_ohm_m2": 26.5, "lowest_plasma_frequency_eV": 1.57, "highest_plasma_frequency_eV": 3.13, "resistivity_times_mean_free_path_along_best_axis_1e-16_ohm_m2": 13.7, "resistivity_times_mean_free_path_along_worst_axis_1e-16_ohm_m2": 50.1, "spin_polarisation_of_current_percent": 20}, "ground_state": {"method": "r²SCAN", "program": "dft", "energy_above_hull_meV_per_atom": 13, "magnetic_order": "ferromagnetic", "kind_of_order_is_decided_in_this_method": false}, "notes_on_the_results": {"notes": ["The plasma frequency is 1.57 eV in the ab plane and 3.13 along c, with a root mean square of 2.22.", "The resistivity times λ is 50.1 × 10⁻¹⁶ Ω m² in the ab plane and 13.7 along c, with a harmonic mean of 26.5.", "The mean plasma frequency is 1.71 eV for the majority spin and 1.40 eV for the minority spin, which add in squares. In these sums the two spins have 0.56 and 0.17 states per eV and atom, with root-mean-square velocities of 2.06 and 3.04 × 10⁵ m/s. With one relaxation time, the current's spin polarisation is 20%, in favour of the majority spin.", "The remaining notes are on the crystal's structure and ground state.", "The magnetic order is undecided, since the lowest states are too close to rank with confidence. DFT often gives a metal weak moments that the real one lacks, so this one's may not be real."]}, "run_times": {"this_property": ["r²SCAN single point with band energies, 10 runs (18 atoms, 288 k-points, spin-polarised): from 27 s (bands at 60 k-points) to 61 s (bands at 320 k-points) on 16 vCPUs (AMD EPYC), summing to 8.0 min.", "BoltzTraP2, band interpolation and Boltzmann transport, 5 runs (18 atoms): from 4 s (25 bands, 35 irreducible k-points) to 14 s (25 bands, 832 irreducible k-points) on 4 vCPUs (AMD EPYC), summing to 38 s.", "Together these used 2.2 vCPU-hours."]}}